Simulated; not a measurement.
{"material": "amorphous Zr₆₇Hf₃₃ oxide", "nominal_atomic_percent": {"Hf": 11.0, "O": 66.67, "Zr": 22.33}, "how_its_cells_were_made": "The learned potential PET-MAD-S 1.6 cooled 6 melts of about 100 atoms (starting temperature 4200 to 4500 K) at 93 to 99 K/ps, with its pressure corrected to DFT's, to 45% of their starting temperature, and then to 300 K in a few ps. VASP, in r²SCAN+rVV10 without spin, then relaxed each glass's atoms and volume at 0 K. Springs kept the hot anions from pairing. So fast a quench leaves more disorder than a real glass has, and the composition may really crystallise or unmix.", "cell": "Number 5 of 6. One cell's values scatter about the glass's.", "atoms_in_the_cell": {"Hf": 11, "O": 66, "Zr": 22}, "structure": {"method": "A learned potential's quench, last relaxed in r²SCAN+rVV10 by our DFT code.", "cubic_cell_side_angstrom": 10.657, "positions_angstrom": {"Hf": [[2.71, 10.02, 0.93], [5.97, 0.35, 6.75], [9.84, 7.43, 9.1], [10.16, 4.66, 6.52], [1.24, 2.85, 3.62], [6.97, 9.8, 4.19], [8.99, 10.1, 7.59], [0.18, 4.05, 0.27], [10.65, 0.56, 10.13], [5.2, 4.85, 7.87], [3.06, 2.8, 10.35]], "O": [[3.22, 6.04, 6.51], [8.06, 0.37, 3.01], [0.64, 9.87, 1.21], [1.06, 2.34, 10.11], [9.71, 1.16, 8.49], [2.7, 1.49, 4.4], [10.6, 4.2, 4.41], [3.31, 8.27, 8.12], [4.23, 9.31, 10.59], [0.75, 6.66, 6.16], [0.14, 1.22, 4.0], [2.4, 7.96, 1.53], [4.18, 1.24, 9.66], [8.81, 8.0, 7.33], [5.61, 9.22, 5.63], [4.18, 1.2, 6.98], [9.08, 3.17, 6.88], [1.12, 7.42, 9.4], [5.22, 6.97, 4.54], [3.32, 5.8, 2.86], [5.86, 0.97, 1.6], [4.91, 6.79, 1.26], [7.46, 1.71, 10.42], [5.82, 0.97, 4.58], [1.84, 10.49, 9.7], [9.72, 9.45, 9.46], [2.8, 7.77, 4.47], [9.21, 4.16, 1.57], [5.01, 3.21, 3.45], [6.56, 3.75, 1.27], [6.74, 9.12, 10.4], [8.08, 8.15, 4.61], [10.6, 9.65, 6.44], [8.93, 5.93, 5.36], [6.85, 4.89, 6.62], [3.05, 1.35, 1.4], [5.63, 7.01, 7.39], [9.13, 3.83, 9.73], [2.49, 3.96, 4.73], [0.11, 6.73, 3.55], [1.32, 3.38, 1.79], [6.55, 4.02, 9.12], [3.96, 4.18, 0.88], [9.25, 6.85, 0.26], [7.4, 6.0, 1.99], [8.02, 3.01, 3.68], [1.66, 1.17, 6.99], [10.3, 5.66, 8.27], [6.19, 8.72, 2.64], [9.09, 8.7, 2.02], [3.65, 3.56, 8.44], [0.33, 9.27, 3.96], [6.77, 5.1, 4.15], [7.26, 0.41, 8.39], [7.91, 10.49, 5.92], [1.9, 4.71, 9.91], [9.67, 1.31, 1.16], [6.68, 2.26, 6.86], [3.7, 9.92, 2.8], [1.38, 4.15, 7.1], [0.88, 5.86, 1.13], [5.2, 9.82, 8.28], [4.69, 3.81, 6.14], [6.81, 6.65, 10.0], [2.9, 9.71, 6.14], [3.94, 6.15, 9.37]], "Zr": [[0.26, 7.64, 1.76], [8.75, 4.87, 3.43], [7.67, 4.93, 0.02], [2.01, 5.91, 4.61], [6.92, 6.67, 5.68], [10.02, 7.91, 5.3], [7.68, 2.03, 1.75], [5.38, 4.95, 2.44], [5.16, 7.9, 9.34], [6.38, 3.26, 5.14], [3.14, 10.43, 8.13], [1.91, 5.97, 8.17], [5.94, 0.32, 10.17], [9.97, 10.55, 2.67], [4.21, 7.91, 2.92], [1.38, 0.02, 5.34], [2.93, 2.85, 6.56], [2.93, 5.96, 0.67], [4.35, 1.26, 3.05], [7.41, 7.87, 1.17], [8.01, 2.51, 8.44], [4.0, 7.97, 6.18]]}}, "density": {"method": "The volume that VASP's r²SCAN+rVV10 gave after the learned potential's quench.", "known_error": "It was 4% from the measured density (root mean square) in 45 oxide glasses and dense films.", "g_per_cm3": 6.9}, "thermal_conductivity": {"method": "Calculated by the harmonic theory of Allen and Feldman, in r²SCAN+rVV10 without spin, by our plane-wave PAW DFT code. That relaxed the cell's atoms again at its volume, to 0.003 eV/Å, and found its force constants by perturbation theory, at 500 eV and Γ. They were interpolated to 4×4×4 wavevectors, with the long-ranged forces of the Born charges. A mode's diffusivity sums its couplings to the others by the heat flux, and we gave that sum's delta function a Gaussian's standard deviation of 1.1 meV, which is four spacings of the lower half of the modes. The modes have Bose–Einstein statistics, and the structure is frozen at every temperature. Anharmonicity, the long free paths of sound waves, any electrons' heat and a film's interfaces are left out.", "known_error": "It usually reads low, and it failed its check on films. For about 55 bulk oxide glasses at room temperature, it gave a median 0.8 of the measured value, and 0.65 to 1.1 for eight in ten. About a quarter of those were measured as diffusivities, which we multiplied by our own heat capacities. For 19 oxide and nitride films the median was 0.8 too, but that range was 0.5 to 1.6, and it predicted the changes between one laboratory's films no better than assuming none. In–Zn and In–Ga–Zn oxides read 0.45 to 0.75, and no oxide of Hf or Zr could be checked. Other temperatures are nearly unchecked, and the cold values can be much lower still, as Si₃N₄'s was at 100 K.", "at_300_k_w_per_m_k": 1.0, "along_x_y_and_z_at_300_k_w_per_m_k": [0.997, 1.03, 0.968], "by_temperature_w_per_m_k": {"100 K": 0.473, "150 K": 0.674, "200 K": 0.821, "250 K": 0.926, "300 K": 1.0, "400 K": 1.09, "500 K": 1.14, "600 K": 1.17}}, "dielectric_response": {"method": "Perturbation theory in r²SCAN+rVV10 by our DFT code, on a shifted 2×2×2 mesh, with the ions' part from the harmonic modes at Γ. One soft mode can dominate that part in a cell.", "known_error": "These weren't themselves checked against measurements. In 356 oxide cells both constants were a median 2% above those of a method in VASP, whose static constant erred by about 25% against measured oxides. That one was 1.6 to 1.8 times too high for five of nine films with much La or Zr, and only 0.4 to 0.6 of the four highest measured constants, those of Nb₂O₅, SrTa₂O₆, LaLuO₃ and a bismuth borate.", "electronic_dielectric_constant": 4.71, "static_dielectric_constant": 23.4, "mean_born_charges_e": {"Hf": 5.05, "O": -2.57, "Zr": 5.19}}, "run_times": ["r²SCAN+rVV10 relaxation, perturbation theory with a field and Allen–Feldman sums in our DFT code (99 atoms): 672 s on 16 vCPUs (AMD EPYC)."]}